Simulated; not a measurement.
{"series": "Fluorite oxides with 1 Ba on cation sites and 1 anion vacancy, in a cell of 32 formula units, as a (111) film at -1% strain", "what_changes": "the host", "about": "These values are gathered from the members' own records, and the series may have further members that aren't given here. A pair of members is compared in the methods that have both. The methods disagree on it if two put it in opposite orders, each by more than any stated margin, and it's otherwise too close to tell if one is within that margin. Signs are counted likewise. A percentage is null where the mean size is within the margin. Agreement between methods doesn't show that they're right.", "quantities": [{"quantity": "the monoclinic (P2₁/c) phase's energy over that of the polar phase in the film's named orientation, in meV per formula unit"}, {"quantity": "the tetragonal (P4₂/nmc) phase's energy over that of the polar phase in the film's named orientation, in meV per formula unit"}, {"quantity": "the best-oriented polar phase's energy over that of the polar phase in the film's named orientation, in meV per formula unit"}, {"quantity": "the polar phase's gap, in eV", "methods_and_checks": ["DFT, from structures that the learned potential PET-MAD proposed. Each semilocal functional has its own relaxations, and any other method is a single point on those of r²SCAN+rVV10. A film is a bulk cell, strained from its own composition's stress-free polar phase. The gap counts a defect's level. The nearest checks against measurements follow. The HSE06 gap, against a film of Hf0.5Zr0.5O2: 6% too high on 1 value (mark 10%). This met our marks."], "members": [{"member": "Hf0.5Zr0.5O2"}, {"member": "HfO2"}, {"member": "ZrO2"}], "agreement": {"margin": 0.03, "all methods": {"on_each_member's_sign": {"agree": 3, "disagree": 0}, "on_each_pair's_order": {"agree": 3, "disagree": 0}}}}, {"quantity": "the barrier to uniform reversal across the cation planes, in meV per formula unit"}, {"quantity": "the barrier on the lowest free path found, in meV per formula unit"}, {"quantity": "the polarisation that reverses across the cation planes, in μC/cm²", "methods_and_checks": ["DFT, from structures that the learned potential PET-MAD proposed. Each semilocal functional has its own relaxations, and any other method is a single point on those of r²SCAN+rVV10. A film is a bulk cell, strained from its own composition's stress-free polar phase. The nearest checks against measurements follow, for r²SCAN+rVV10. The polarisation by the tetragonal route, against spontaneous ones inferred from Y-doped HfO2 films: 12% off on 3 values (mark 20%). This met our marks. That polarisation, against √3 times the remanent one of (111) HfO2 films with Ce, Y or Zr: 2.1 times as large on 5 values (mark 20%); the changes are 46% off; 2 of 2 go the right way. This missed our marks. A remanent value counts only the part of a film that is polar and switches."], "members": [{"member": "Hf0.5Zr0.5O2"}, {"member": "HfO2"}, {"member": "ZrO2"}], "agreement": {"margin": 0.3, "all methods": {"on_each_member's_sign": {"agree": 3, "disagree": 0}, "on_each_pair's_order": {"agree": 3, "disagree": 0}}}}]}